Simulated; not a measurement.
{"formula": "MnFeNiGa", "space_group": "F-43m", "property": "magnetic moments under pressure", "method": {"name": "r²SCAN, from cells of slightly less and more volume with the shape and atoms relaxed, at 0 K", "program": "dft", "known_error": "In our tests of r²SCAN on three strongly magnetic metals, the net moment's fall with pressure was within 12% of the measured one in two of them, but three times too small in YFe₂, and in 29 crystals whose d ln m/d ln V was 1 or more, another meta-GGA found no magnetic order in half, and typically differed by a factor of two in the rest."}, "notes": ["The remaining notes are on the crystal's structure and ground state.", "r²SCAN puts the magnetic metals Cr, Fe and Co too low in energy beside many of their compounds, so one that has been made can seem unstable, most of all where that element is among its competing phases.", "r²SCAN can give a metal moments that are too large, or that the real one lacks, and can choose the wrong order."], "caution": "The crystal's structure or ground state is in some doubt; see the notes after the results.", "values": {"log_moment_slope_with_log_volume": 0.89, "hydrostatic_bulk_modulus_GPa": 142}, "structure": {"cell": {"a": 5.796}, "sites": [["Mn", "4a", 0, 0, 0], ["Fe", "4c", 0.25, 0.25, 0.25], ["Ni", "4d", 0.75, 0.75, 0.75], ["Ga", "4b", 0.5, 0.5, 0.5]], "relaxed_in": "r²SCAN", "starting_structure": "a calculated one from the Open Quantum Materials Database"}, "ground_state": {"method": "r²SCAN", "program": "dft", "energy_above_hull_meV_per_atom": 109, "magnetic_order": "ferrimagnetic"}, "notes_on_the_results": {"notes": ["With 2% less and more volume (steps of 0.02 in ln V), and the shape and atoms relaxed, in the same magnetic order, the pressure changes by +2.93 and −2.73 GPa, which is a bulk modulus of 142 GPa.", "The integral of the spin density's size, which is 1.62 μB per atom, changes by −1.91% when squeezed and by +1.65% when stretched, so d ln m/d ln V is 0.89. The net moment changes by −0.077 and +0.063 μB per formula unit.", "The remaining notes are on the crystal's structure and ground state.", "In its magnetic order, a distortion shifts atoms by up to 0.07 Å, which is averaged out in the structure that is given."]}, "run_times": {"this_property": ["r²SCAN relaxation in a fixed cell, 3 runs (16 atoms, 500 k-points, spin-polarised): from 24 s (1 step) to 66 s (4 steps) on 16 vCPUs (Intel Xeon), summing to 2.2 min."]}}